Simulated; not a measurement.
{"formula": "Rh4PdGa3", "space_group": "P4/mmm", "property": "magnetic moments under pressure", "method": {"name": "r²SCAN, from cells of slightly less and more volume with the shape and atoms relaxed, at 0 K", "program": "dft", "known_error": "In our tests of r²SCAN on three strongly magnetic metals, the net moment's fall with pressure was within 12% of the measured one in two of them, but three times too small in YFe₂, and in 29 crystals whose d ln m/d ln V was 1 or more, another meta-GGA found no magnetic order in half, and typically differed by a factor of two in the rest."}, "caution": "The crystal's structure or ground state is in some doubt; see the notes after the results.", "values": {"log_moment_slope_with_log_volume": 1.59, "hydrostatic_bulk_modulus_GPa": 210}, "structure": {"cell": {"a": 4.231, "c": 6.182}, "sites": [["Rh", "4i", 0, 0.5, 0.2644], ["Pd", "1a", 0, 0, 0], ["Ga", "1b", 0, 0, 0.5], ["Ga", "1c", 0.5, 0.5, 0], ["Ga", "1d", 0.5, 0.5, 0.5]], "relaxed_in": "r²SCAN", "starting_structure": "a calculated one from the Alexandria database"}, "ground_state": {"method": "r²SCAN", "program": "dft", "energy_above_hull_meV_per_atom": 48, "magnetic_order": "ferromagnetic", "kind_of_order_is_decided_in_this_method": false}, "notes_on_the_results": {"notes": ["With 2% less and more volume (steps of 0.02 in ln V), and the shape and atoms relaxed, in the same magnetic order, the pressure changes by +4.41 and −3.98 GPa, which is a bulk modulus of 210 GPa. Each 1% of volume changes a by 0.32% and c by 0.36%.", "The integral of the spin density's size, which is 0.17 μB per atom, changes by −3.45% when squeezed and by +2.89% when stretched, so d ln m/d ln V is 1.59. The net moment changes by −0.028 and +0.021 μB per formula unit.", "The remaining notes are on the crystal's structure and ground state.", "The magnetic order is undecided, since the lowest states are too close to rank with confidence. DFT often gives a metal weak moments that the real one lacks, so this one's may not be real."]}, "run_times": {"this_property": ["r²SCAN relaxation in a fixed cell, 5 runs (8 atoms, 810 k-points, spin-polarised): from 15 s (2 steps) to 28 s (3 steps) on 16 vCPUs (Intel Xeon), summing to 1.9 min."]}}